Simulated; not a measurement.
{"title": "Selective deposition: the packing of a layer of SiMe₃(NEt₂) [(diethylamino)trimethylsilane] on bare Mo(110)", "series": [{"series": "Selective deposition: a layer of SiMe₃(NEt₂) [(diethylamino)trimethylsilane] on each surface", "what_changes": "the surface"}, {"series": "Selective deposition: a layer of each inhibitor on bare Mo(110)", "what_changes": "the inhibitor"}], "layer": "a layer of C₄H₁₀N and SiC₃H₉ from SiMe₃(NEt₂), held by N–Mo bonds", "equation": "SiMe₃(NEt₂) → C₄H₁₀N* + SiC₃H₉*", "notation": "A star marks what is bound to the surface. The bonds to the face that are named or listed are only those of each molecule's largest fragment.", "method": {"slab": "The slab was cut from the bulk crystal, with 4 atomic layers. The lowest 2 are held at the bulk's places. Its pattern was then repeated in a wider cell. For this record DFT relaxed all but the 44 held atoms of the slab's 88 (Mo₈₈), in a periodic cell of 12.96 by 13.34 Å at 117° (1.54 nm²) that is 25 Å high.", "dft": "Plane-wave PAW DFT, with a cutoff of 510 eV (around which the plane waves fade out), a 2×2 mesh of k-points shifted from Γ by 0.5 and 0.5 of a step, Gaussian smearing of 0.2 eV and a dipole correction. Each gas is one molecule in a box, at the same cutoff. Structures were converged on r²SCAN+rVV10's own forces, nearly always to 0.04 eV/Å, and to 0.1 unless a doubt says otherwise, by our optimiser, in which a learned potential only chooses the next point. Each energy is then a single point with a search for lower electronic states, magnetic ones included. The values in optB88-vdW, rev-vdW-DF2 and RPBE are such single points on r²SCAN+rVV10's structures, and not those methods' own minima or saddles. RPBE has no dispersion term, so can put a state that dispersion binds, as it does a large adsorbed molecule, far too high.", "form": "Its form is the product of a first reaction on the clean face: scission of its Si–NEt₂ bond. Our rule on r²SCAN+rVV10's rates picked it as the likeliest to last, of the forms that were calculated.", "search": "Molecules were added one at a time, from 309 starts in all, which the potential PET-MAD (PET-MAD-S 1.6, learned from r²SCAN without spin), with D3(BJ) added, relaxed and ranked. The molecules could change their sites, and evenly spaced starts were tried too. The best were also annealed from 450 K with a second learned potential. At each listed coverage DFT took a few steps from the best few of each search, and relaxed the lowest. A lower packing may exist."}, "known_errors": ["This method's transition states missed our check against measurements: r²SCAN+rVV10 put 18 of 19, mostly of small molecules on silicon and metals, lower against the gas than experiments do, and was off by 0.38 eV on average (76% of their mean size, or 3.7 decades in a rate at 250 °C), and rev-vdW-DF2 by 0.30 eV (59%). A second check judged r²SCAN+rVV10's mean errors by pass marks that we fixed beforehand. Its measurements are mostly of small molecules, and its desorptions mostly of weakly bound ones, near 200 K. The 55 free-energy barriers to desorption from metals were 22% off, mostly too high, which passes, but is no better than guessing one value for all (rev-vdW-DF2 was 30% off, mostly too low, and misses). Without Au and Ag r²SCAN+rVV10's error is 32%, which would miss. The 31 on bare oxides and graphite were 18% off, which passes (rev-vdW-DF2 was 29% off, and misses). The 20 prefactors of desorption were 1.5 decades off, mostly too high, which only just passes, but is no better than guessing one value for all. The 16 free-energy barriers to a first reaction on metals were 26% off, mostly too low, which misses (rev-vdW-DF2 was 26% off, mostly too low, and misses). The 14 free-energy barriers to a layer's decomposition on metals were 51% off, mostly too high, which misses, and is no better than guessing one value for all (rev-vdW-DF2 was 50% off, and misses). The worst was four times too high, in a perfect layer that left its fragments no free site, and 3 more layers gave no value. The 10 chances that a precursor reacts at a collision were 4.2 decades off, too high in 8, which misses, and is no better than guessing one value for all (rev-vdW-DF2 was 4.0 decades off, too high in 8, and misses). About half of those references are our estimates from the dose that saturates a face, whereas the calculation is for its best site. The 12 chances that H₂ or CH₄ reacts at a collision with a metal were 1.6 decades off, too high in 12, which passes (rev-vdW-DF2 was 1.0 decades off, too high in 10, and passes). The 43 full layers' densities were 27% off, which misses. On metals the outcome was right for 42 of 43 molecules that react on heating, and 18 of 27 that leave whole, which misses. Another 5 of its slowest cases hadn't ended. No rate was checked for a precursor of Mo, Ru or Hf, on a native oxide, or for any precursor on a layer.", "Of 30 random early layers that were searched again, twice as hard and from another seed, 28 (nine on conductors) were compared in r²SCAN+rVV10, as the other two had since been given another form. The full layer's count changed in 10 (36%), by one molecule in seven and by two in three, so its density is rough. At the same coverage the mean energy of adding moved by 0.05 eV on average (4% of its mean size), either way. The first molecule's moved by over 0.1 eV in five, and by 0.69 eV (32%) at most.", "Every molecule takes one form, that of the first on the clean face, and counts only if it lies about as close to the face as that. Later reactions, such as further bonds to the face or cross-links, are left out, as are the barriers to adding each molecule. The cell holds a whole number of molecules, so the density comes in steps of 0.65 per nm². A real layer has disorder and gaps that so small a cell can't show.", "Energies are electronic ones, extrapolated to no smearing, with no zero-point, thermal or entropy terms and no spin–orbit coupling. They hold for this slab and coverage, and the slab's size wasn't varied for this case.", "These are calculated steps on ideal slabs, and no forecast of whether or where a film grows, even where the methods agree. A rule that we built on such steps called 22 of 50 published cases of selective deposition rightly (44%), where always saying “no selectivity” gets 25."], "coverages": {"about": "An energy of adding is the equation's, for each molecule that was added since the row before, and is negative where that is favourable. Heights are those of each molecule's top atom above the clean face's four highest heavy atoms. The hidden share and the widest opening (a circle's diameter) are of the molecules' van der Waals spheres, seen from straight above. The spacing is the mean distance to the nearest molecule's foot. Charges are Bader's, for each molecule's largest fragment. All but the energies are r²SCAN+rVV10's.", "in_order": [{"molecules": 0, "per_nm2": 0.0, "dipole_e_Å": 0.1, "work_function_eV": 4.76}, {"molecules": 1, "per_nm2": 0.7, "energy_of_adding_eV": {"r²SCAN+rVV10": -2.74, "rev-vdW-DF2": -2.48, "optB88-vdW": -2.4, "RPBE": -0.38}, "bonds_to_the_face": {"N–Mo": {"for_each_molecule": 2.0, "mean_Å": 2.21}}, "heights_Å": [4.5], "spacing_Å": 13.0, "hidden_share": 0.41, "widest_opening_Å": 7.2, "charge_e": -0.58, "dipole_e_Å": 0.96, "work_function_eV": 3.74}, {"molecules": 2, "per_nm2": 1.3, "is": "the full layer", "bonds_to_the_face": {"N–Mo": {"for_each_molecule": 2.0, "mean_Å": 2.22}}, "heights_Å": [4.5, 4.5], "spacing_Å": 6.8, "hidden_share": 0.82, "widest_opening_Å": 1.9, "charge_e": -0.61, "dipole_e_Å": 1.42, "work_function_eV": 3.18}, {"molecules": 3, "per_nm2": 2.0, "is": "one more than the full layer", "bonds_to_the_face": {"N–Mo": {"for_each_molecule": 2.0, "mean_Å": 2.24}}, "heights_Å": [4.7, 4.8, 4.8], "spacing_Å": 4.2, "hidden_share": 0.98, "widest_opening_Å": 0.9, "charge_e": -0.6, "dipole_e_Å": 1.54, "work_function_eV": 3.03}]}, "full_layer": {"criterion": "By our own criterion the layer is full once further molecules would each gain over 0.9 eV less than the first, on average. That includes 0.2 eV, as its first molecule lies deeper than in the separate calculation on the clean face. The rest is, roughly and within bounds of our own, how much more weakly a molecule could bind and still be taken up and stay at 200 °C.", "molecules": 2, "per_nm2": 1.3, "count_by_each_method_among_the_listed_coverages": {"r²SCAN+rVV10": 2, "rev-vdW-DF2": 2, "optB88-vdW": 2, "RPBE": 2}}, "values": [{"quantity": "the energy of adding the first molecule", "eV": {"r²SCAN+rVV10": -2.74, "rev-vdW-DF2": -2.48, "optB88-vdW": -2.4, "RPBE": -0.38}, "agreement": "The slab's 3 methods with dispersion agree on the sign, and span 0.34 eV, or 12% of r²SCAN+rVV10's value. RPBE, without dispersion, has the same sign as r²SCAN+rVV10."}, {"quantity": "the mean energy of adding a molecule, up to the full layer", "eV": {"r²SCAN+rVV10": -2.64, "rev-vdW-DF2": -2.4, "optB88-vdW": -2.38, "RPBE": -0.13}, "agreement": "The slab's 3 methods with dispersion agree on the sign, and span 0.26 eV, or 10% of r²SCAN+rVV10's value. RPBE, without dispersion, has the same sign as r²SCAN+rVV10."}], "notes": ["On a 3×3 mesh of k-points, r²SCAN+rVV10 moves the first molecule's energy by -0.01 eV (0%).", "On a 3×3 mesh of k-points, r²SCAN+rVV10 moves the full layer's mean energy by -0.01 eV (0%)."], "structure": {"about": "The full layer as r²SCAN+rVV10 relaxed it, in Å, without the hydrogens on carbon. The vacuum lies along +z.", "cell_in_the_plane": [[12.96, 0.0], [-6.1, 11.86]], "molecules": ["C -6.10 7.73 16.06; C -4.90 8.36 15.37; N -5.20 9.49 14.46; C -5.60 10.66 15.28; C -4.48 11.35 16.05; Si -2.90 3.87 14.82; C -2.37 2.11 15.39; C -2.09 5.01 16.11; C -4.76 4.02 15.31", "C 3.04 7.36 16.08; C 1.85 6.74 15.37; N 2.15 5.61 14.46; C 2.55 4.44 15.28; C 1.44 3.76 16.07; Si -0.15 11.22 14.82; C -0.96 10.08 16.11; C 1.71 11.07 15.31; C -0.68 12.98 15.39"], "atoms_of_the_face_that_they_are_bonded_to": "Mo 3.41 5.98 12.68; Mo 1.53 10.77 12.71; Mo 0.80 5.34 12.72; Mo 5.31 1.07 12.72; Mo -1.17 10.24 12.61; Mo -1.88 4.86 12.61; Mo 3.05 3.21 12.56; Mo -3.85 9.76 12.72; Mo 8.38 4.33 12.71; Mo 0.00 0.03 12.56; Mo 6.50 9.11 12.68; Mo 10.70 2.17 12.72"}, "run_times": ["search for a layer's packing with the learned potential PET-MAD and D3(BJ), 3 runs (116 to 172 atoms): 243 to 713 s each on 32 vCPUs (AMD EPYC).", "r²SCAN+rVV10 relaxation, with the learned potential PET-MAD choosing the steps, 3 runs (88 to 116 atoms): 90 to 857 s each on 16 vCPUs (AMD EPYC, Intel Xeon).", "r²SCAN+rVV10 single point, with a search for lower electronic states, 7 runs (88 to 172 atoms): 691 to 2,335 s each on 16 vCPUs (AMD EPYC, Intel Xeon).", "anneals by molecular dynamics, and relaxations with a learned potential, and not DFT, 3 runs (116 to 172 atoms): 65 to 216 s each on one shared H100.", "r²SCAN+rVV10 start of a relaxation, with the learned potential PET-MAD choosing the steps, 15 runs (116 to 172 atoms): 153 to 688 s each on 16 vCPUs (AMD EPYC, Intel Xeon).", "r²SCAN+rVV10 relaxation of a molecule in the DFT code, with the learned potential PET-MAD choosing the steps (28 atoms): 102 s on 8 vCPUs (Intel Xeon).", "r²SCAN+rVV10 single point of a molecule in the DFT code, with a search for lower electronic states (28 atoms): 61 s on 8 vCPUs (Intel Xeon).", "search for a layer's weakest molecule with the learned potential PET-MAD and D3(BJ) (144 atoms): 39 s on 16 vCPUs (Intel Xeon).", "rev-vdW-DF2 single point, with a search for lower electronic states, 4 runs (88 to 172 atoms): 389 to 1,246 s each on 16 vCPUs (AMD EPYC, Intel Xeon).", "optB88-vdW single point, with a search for lower electronic states, 4 runs (88 to 172 atoms): 385 to 1,527 s each on 16 vCPUs (AMD EPYC, Intel Xeon).", "RPBE single point, with a search for lower electronic states, 4 runs (88 to 172 atoms): 559 to 800 s each on 16 vCPUs (AMD EPYC, Intel Xeon).", "rev-vdW-DF2 single point of a molecule in the DFT code, with a search for lower electronic states (28 atoms): 30 s on 8 vCPUs (AMD EPYC).", "optB88-vdW single point of a molecule in the DFT code, with a search for lower electronic states (28 atoms): 366 s on 8 vCPUs (Intel Xeon).", "RPBE single point of a molecule in the DFT code, with a search for lower electronic states (28 atoms): 335 s on 8 vCPUs (Intel Xeon).", "r²SCAN+rVV10 single point, with a search for lower electronic states, 2 runs (116 to 144 atoms): 575 to 857 s each on 32 vCPUs (AMD EPYC)."]}